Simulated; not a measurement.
{"property": "core-level binding energies and their shifts (XPS)", "surface": "bare Cu(111)", "species": "What this step leaves on the surface.", "step": "Ligand's decomposition on a metal, on bare Cu(111): first Et is adsorbed alone; and in this step it breaks at its C–H bond", "equation": "Et* → CH₂=CH₂* + H*", "notation": "A star marks what is bound to the surface.", "molecules": ["C₂H₆, ethane"], "structure_from": "r²SCAN+rVV10 in our DFT code relaxed it, after a search with a learned potential. In that functional the step's energy is +0.06 eV, where a negative one is downhill. That doesn't show that the step occurs, and the product may have lower forms.", "series": ["Core levels after a step on several surfaces: first Et is adsorbed alone; and in this step it breaks at its C–H bond, changing the surface", "Core levels after a step on bare Cu(111): first L is adsorbed alone; and in this step it breaks at its C–H bond, changing the ligand L"], "slab": "The slab was cut from the bulk crystal, with 4 atomic layers. The lowest 2 are held at the bulk's places. Here its cell has 64 Cu, 2 C and 5 H in all, on 0.88 nm², which makes 1.14 of the added species per nm².", "definition": "A binding energy is the energy that takes one electron out of that atom's core shell, with the other electrons relaxed and the nuclei held, as in the main line of an X-ray photoelectron spectrum (XPS). It counts from the Fermi level. For a shift from a gas, the clean face's work function is added. A shift is this line less the other, so that a positive one is a higher binding energy. Its initial-state part is the change in the depth of the shell's Kohn–Sham level without a hole, and its final-state part is the rest, which is negative where the hole is better screened. Satellites, multiplets and vibrations are left out.", "method": "Plane-wave PAW DFT in VASP 6.6.1, in r²SCAN, RPBE and PBEsol, all on that one structure, with a cutoff of 450 eV, real-space projectors, Gaussian smearing of 0.15 eV, a shifted 4×4 mesh, and the Coulomb kernel cut off across the vacuum. The PAW files are Cu, C and H. Each energy is the difference of two self-consistent total energies, with and without the hole (ΔSCF). The hole is spherical and has no spin, and the rest of the core is frozen. The runs have no spin. The electron goes to the Fermi level. Our own classical correction, for a charge and its mirror image with the calculated dipole, takes out the repulsion of the hole's periodic images. Charges are Bader's, from critic2, and count the hole's own. They're only a rough guide to a shift, since a hole makes its atom's basin swell, and the border between two atoms of one element moves easily. So a species' gain of Bader electrons overstates what the hole draws from the slab, most of all where its atom is bonded to the surface. A bond here is a distance within about 0.4 Å of the sum of two covalent radii.", "scale": "The calculation gives only differences, so each functional is made to match one measured line of each element, which no shift depends on: C 1s at 290.84 eV in CH4 gas (as given by Wang and Chong, 2025); Cu 2p3/2 at 932.7 eV from the Fermi level in copper (as given by the X-Ray Data Booklet).", "known_errors": "Our lab check was on faces of metals, clean and with atoms or small molecules. r²SCAN missed 19 measured shifts of the substrate's own top atoms by 0.07 eV on average, or 20% of their mean size (RPBE by 0.06 eV and PBEsol by 0.06 eV), and by 0.1 at most, and had the right sign in 15 of the 15 of 0.2 eV or more. It missed 34 binding energies by 0.20 eV on average, or 0.05% (RPBE by 0.26 eV and PBEsol by 0.27 eV), and by 0.7 at most. In a change of those from one species or surface to another it missed by 0.29 eV, or 23% of the changes' mean size. That met our own marks. On the molecules by which we chose the PAW files, r²SCAN's shifts differed on average from those of all-electron PySCF, whose whole core relaxes, by 0.05 eV for C (1%; 10 molecules; 0.03 eV in the final-state part alone) and 0.09 eV for Cu (16%; 3 molecules; 0.10 eV in the final-state part alone). In tests on Al, Cu or Ru, a line moved by 0.02 eV on average and 0.07 at most with the holes twice as far apart, at the same coverage (6 holes, in PBEsol); by 0.01 eV on average and 0.02 at most with a finer k-mesh (6 holes, in PBEsol); by 0.04 eV on average and 0.14 at most with a cutoff of 600 eV and exact projectors (6 holes, in r²SCAN). At the top of a tall species the holes' distance moved one by 0.11 eV. No thicker slab of a metal was tested. No shift of a surface species from a free molecule was checked against measurements, and such a one also has the error of the face's vacuum level. The lines are for this coverage, and include the field of the species in the other cells. In three PBEsol tests outside metals, a quarter of the coverage moved a line by 0.14 to 0.37 eV, or 14 to 27% of the species' change to the vacuum level. A line also depends on its structure: bonds 0.02 Å shorter moved one molecule's Hf 4f by 0.22 eV.", "substrate": {"about": "Its own lines are of a hole in a supercell of 64 atoms of the bulk crystal, at the slab's calculated lattice. The scales' crystals have lattices of their own, so even a pure metal's line can differ a little from the one that sets its scale.", "binding_energy_eV": {"Cu 2p3/2": {"r²SCAN": 932.8, "RPBE": 932.81, "PBEsol": 932.81}}, "clean_face's_work_function_eV": {"r²SCAN": 4.85, "RPBE": 4.61, "PBEsol": 4.92}, "work_function_with_the_species_in_r²SCAN_eV": 4.22}, "lines": [{"line": "C 1s", "atom": "C1", "which_is": "C in C2H4, bonded to 2 H and C, and to Cu of the surface", "atoms_like_it_with_itself": 2, "bond_lengths_ang": {"H": [1.08, 1.09], "C": [1.38], "surface Cu": [2.19]}, "height_over_the_clean_face's_outermost_heavy_atom_ang": 2.3, "binding_energy_eV": {"r²SCAN": 284.01, "RPBE": 284.0, "PBEsol": 284.04}, "shifts": [{"from": "free C2H6's C bonded to 3 H and C", "eV": {"r²SCAN": -1.86, "RPBE": -2.1, "PBEsol": -1.8}, "initial-state_part_in_r²SCAN_eV": 2.17, "final-state_part_in_r²SCAN_eV": -4.03}], "in_r²SCAN": {"bader_charge_without_and_with_the_hole_e": [-0.18, -1.26], "species'_gain_of_bader_electrons_with_the_hole": 0.8, "correction_for_the_hole's_images_already_included_eV": -0.01}}, {"line": "Cu 2p3/2", "atom": "Cu2", "which_is": "surface Cu bonded to 9 Cu, and to 2 C of the species", "atoms_like_it_with_itself": 1, "bond_lengths_ang": {"Cu": "2.54 to 2.63", "species C": [2.19, 2.2]}, "height_over_the_clean_face's_outermost_heavy_atom_ang": 0.2, "binding_energy_eV": {"r²SCAN": 933.0, "RPBE": 932.99, "PBEsol": 932.99}, "shifts": [{"from": "the substrate's own line", "eV": {"r²SCAN": 0.19, "RPBE": 0.18, "PBEsol": 0.18}, "initial-state_part_in_r²SCAN_eV": 0.3, "final-state_part_in_r²SCAN_eV": -0.11}], "in_r²SCAN": {"bader_charge_without_and_with_the_hole_e": [0.13, 0.6], "correction_for_the_hole's_images_already_included_eV": 0.0}}, {"line": "Cu 2p3/2", "atom": "Cu3", "which_is": "surface Cu bonded to H and 9 Cu", "atoms_like_it_with_itself": 3, "bond_lengths_ang": {"H": [1.73], "Cu": "2.49 to 2.56"}, "height_over_the_clean_face's_outermost_heavy_atom_ang": 0.1, "binding_energy_eV": {"r²SCAN": 932.7, "RPBE": 932.72, "PBEsol": 932.71}, "shifts": [{"from": "the substrate's own line", "eV": {"r²SCAN": -0.11, "RPBE": -0.1, "PBEsol": -0.1}, "initial-state_part_in_r²SCAN_eV": -0.13, "final-state_part_in_r²SCAN_eV": 0.02}], "in_r²SCAN": {"bader_charge_without_and_with_the_hole_e": [0.07, 0.55], "correction_for_the_hole's_images_already_included_eV": 0.0}}], "agreement_of_the_functionals": {"shifts_whose_sign_they_agree_on": 2, "shifts_whose_sign_they_disagree_on": 0, "other_shifts_within_0.1_eV_of_zero_in_one_or_more": 1, "their_mean_span": "0.11 eV, or 15% of the shifts' mean size"}, "clean_face's_top_atoms'_binding_energies_in_r²SCAN_eV": ["Cu bonded to 9 Cu, 0.0 Å deep: 932.48", "Cu bonded to 12 Cu, 2.0 Å deep: 932.77"], "structure": {"about": "In Å, with z along the outward normal. The atoms with lines are numbered, and the rest of the species and the slab's nearest atoms follow.", "cell_ang": [[10.07, 0.0, 0.0], [-5.035, 8.721, 0.0], [0.0, 0.0, 19.0]], "atoms": ["C1 0.00 0.00 0.00", "Cu2 0.55 -0.36 -2.09", "Cu3 5.58 -0.36 -2.23", "C 1.17 -0.72 -0.01", "H 1.16 -1.79 0.13", "H 2.13 -0.22 0.12", "H -0.95 -0.50 0.15", "H 0.01 1.08 0.14", "H 6.83 -1.10 -1.29", "Cu 8.08 -0.37 -2.25", "Cu 3.08 -0.36 -2.30", "Cu 4.35 0.35 -4.30", "Cu 4.33 1.82 -2.29", "Cu 6.84 -2.55 -2.23", "Cu 4.32 -2.56 -2.30", "Cu 6.84 1.84 -2.30", "Cu -0.71 1.84 -2.30", "Cu 5.59 -1.82 -4.33", "Cu 1.82 -2.56 -2.30", "Cu 6.85 0.36 -4.33", "Cu 1.82 1.85 -2.32", "Cu -0.71 -2.58 -2.33", "Cu -0.70 0.34 -4.25", "Cu 1.79 0.36 -4.29", "Cu 0.56 -1.80 -4.29", "Cu 3.07 -1.82 -4.32", "Cu 5.59 2.54 -4.32", "Cu -1.96 -1.82 -4.33"]}, "run_times": ["the ground state of a slab in VASP, in PBEsol and then RPBE and then r²SCAN (71 atoms): 1,512 s on 16 vCPUs (AMD EPYC).", "a core hole of a slab in VASP, in PBEsol and then RPBE and then r²SCAN, 3 runs (71 atoms): 2,317 to 2,568 s each on 16 vCPUs (AMD EPYC, Intel Xeon)."]}